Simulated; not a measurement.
{"formula": "Bi2Ti4O11", "space_group": "C2/c", "property": "Seebeck coefficient against doping and temperature", "of": {"carriers": "electrons"}, "method": {"name": "Boltzmann equation at a constant relaxation time, on r²SCAN's bands with spin–orbit coupling", "program": "The DFT code and BoltzTraP2 26.3.1", "known_error": "In our only tests with gaps over 1 eV in r²SCAN, on three oxides and TiCoSb, whose gaps reach 2.2 eV, it fell short of all 14 measured coefficients, typically by a third. Our checks add no k-points between the lines that a note describes, so a value can occasionally be off by several times what they show, above all where many bands cross near an edge, as in a supercell."}, "notes": ["Each mass is that of one parabolic band with as many electrons and the same conductivity or Seebeck coefficient.", "While one sign of carrier conducts, the coefficient depends on how the relaxation time changes with energy, and not on its length. The second set of values has scattering in proportion to the density of states, which in doped crystals missed measurements by more, nearly always falling short, and sometimes had the wrong sign.", "The highest power factor is sought among the dopings of 10¹⁷ to 10²¹ per cm³ that give the coefficient the carriers' own sign, and leave the Fermi level within 0.5 eV of the gap.", "Doping only moves the Fermi level in the static crystal's bands, which is crude at 10²¹ per cm³. Phonon drag and polarons are left out, and whether the crystal can be so doped or so heated isn't calculated."], "caution": "Some of these results are doubtful; see the notes after them.", "structure": {"cell": {"a": 14.673, "b": 3.805, "c": 15, "beta": 93.01}, "sites": [["Bi", "8f", 0.1788, 0.1717, 0.3197], ["Ti", "8f", 0.0522, 0.2508, 0.6403], ["Ti", "8f", 0.1464, 0.26, 0.0171], ["O", "4e", 0, 0.7718, 0.25], ["O", "8f", 0.054, 0.2496, 0.9254], ["O", "8f", 0.0786, 0.2519, 0.1285], ["O", "8f", 0.1376, 0.2469, 0.5345], ["O", "8f", 0.1839, 0.259, 0.7228], ["O", "8f", 0.2308, 0.2335, 0.9171]], "relaxed_in": "r²SCAN", "starting_structure": "a measured one from the Crystallography Open Database"}, "values": {"net_doping_per_cm3": [1e+18, 1e+19, 1e+20, 1e+21], "seebeck_coefficient_microvolt_per_K": {"300 K": [-596, -398, -209, -65], "600 K": [-682, -484, -288, -106], "900 K": [-726, -527, -330, -140]}, "seebeck_coefficient_with_scattering_by_density_of_states_microvolt_per_K": {"300 K": [-541, -344, -156, -66], "600 K": [-640, -443, -250, -92], "900 K": [-690, -492, -296, -110]}, "seebeck_coefficient_by_axis_microvolt_per_K": {"best conducting": {"300 K": [-608, -410, -222, -75], "600 K": [-695, -496, -300, -111], "900 K": [-731, -533, -335, -138]}, "second": {"300 K": [-558, -360, -166, 18], "600 K": [-621, -423, -225, -41], "900 K": [-678, -480, -284, -123]}, "third": {"300 K": [-588, -390, -194, -2], "600 K": [-656, -458, -261, -105], "900 K": [-737, -539, -344, -191]}}, "conductivity_over_relaxation_time_1e18_per_ohm_m_s": {"300 K": [0.017, 0.16, 1.6, 12], "600 K": [0.013, 0.13, 1.3, 11], "900 K": [0.011, 0.11, 1.1, 9.4]}, "conductivity_over_relaxation_time_by_axis_1e18_per_ohm_m_s": {"best conducting": {"300 K": [0.036, 0.36, 3.5, 32], "600 K": [0.032, 0.32, 3.2, 29], "900 K": [0.028, 0.28, 2.8, 25]}, "second": {"300 K": [0.011, 0.1, 0.92, 3.0], "600 K": [0.0057, 0.056, 0.52, 2.3], "900 K": [0.0036, 0.036, 0.34, 2.1]}, "third": {"300 K": [0.003, 0.03, 0.29, 1.3], "600 K": [0.002, 0.02, 0.19, 1.2], "900 K": [0.0016, 0.016, 0.16, 1.3]}}, "fermi_level_above_the_conduction_band_bottom_eV": {"300 K": [-0.12, -0.06, 0.01, 0.13], "600 K": [-0.29, -0.17, -0.05, 0.12], "900 K": [-0.49, -0.31, -0.13, 0.09]}, "conductivity_mass_in_electron_masses": {"300 K": [1.7, 1.7, 1.8, 2.4], "600 K": [2.1, 2.1, 2.2, 2.6], "900 K": [2.5, 2.5, 2.6, 3.0]}, "seebeck_mass_in_electron_masses": {"300 K": [2.2, 2.2, 2.2, 2.2], "600 K": [2.2, 2.2, 2.2, 1.9], "900 K": [2.0, 2.0, 2.0, 1.8]}, "highest_power_factor_over_relaxation_time_1e10_W_per_m_K2_s": {"300 K": 7.7, "600 K": 15, "900 K": 20}, "doping_at_that_power_factor_per_cm3": {"300 K": 3e+20, "600 K": 4e+20, "900 K": 6e+20}, "seebeck_coefficient_at_that_power_factor_microvolt_per_K": {"300 K": -142, "600 K": -170, "900 K": -179}, "gap_of_these_bands_eV": 2.55}, "ground_state": {"method": "r²SCAN", "program": "dft", "energy_above_hull_meV_per_atom": 0, "magnetic_order": "none"}, "notes_on_the_results": {"notes": ["The bands have a gap of 2.55 eV, against a gap of 2.56 eV without spin–orbit coupling.", "The sums count the calculated bands' states within 1.2 eV of the band edges, with BoltzTraP2's limit on the Fermi function's argument (fd._FD_XMAX) set to 60. For the second set, our script finds the mean squared velocity at each energy in bins of 0.005 meV, on up to eight randomly shifted k-meshes.", "BoltzTraP2 interpolated the bands from 1,047 k-points that symmetry leaves distinct, and misses further points near the edges by about 1 meV. The crystal's lattice planes lie up to 15.0 Å apart, so each k-point near a band edge was put on a line of 16 across the zone, at right angles to those planes. As a check, the sums were repeated with lines of half as many, and with a Fourier series that is smoother from one line to the next, each time with other random shifts. That changes the given tables of Seebeck coefficients and conductivities by 3% or less, with a coefficient's size taken as at least 86 μV/K and at most 500.", "The values without an axis are for grains of all orientations side by side. In so low a symmetry the axes are the conductivity's principal ones, which are found anew at each doping and temperature. It can conduct under 5% as well along the third as it does at best, so the coefficient there is of little use.", "The remaining notes are on the crystal's structure and ground state.", "Without spin–orbit coupling, a wide gap in r²SCAN of an oxide of Bi is typically within about 10% of the measured edge of absorption."]}, "run_times": {"this_property": ["r²SCAN+SOC single point with band energies, 4 runs (34 atoms, 24 k-points): from 41 s (bands at 34 k-points) to 1.7 min (bands at 75 k-points) on 16 vCPUs (AMD EPYC), summing to 5.2 min.", "r²SCAN+SOC single point with band energies, 7 runs (34 atoms, 24 k-points): from 2.0 min to 26 min (both of those: bands at 120 k-points) on 16 vCPUs (Intel Xeon), summing to 53 min.", "BoltzTraP2, band interpolation and Boltzmann transport, 3 runs (34 atoms, 30 bands): from 32 s (531 irreducible k-points) to 56 s (1,047 irreducible k-points) on 4 vCPUs (AMD EPYC), summing to 2.3 min.", "Together these used 16 vCPU-hours."]}}